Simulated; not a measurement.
{"material": "amorphous SiO₂/largely crystalline HfO₂ with an oxide layer of 50% Dy and 50% Pr", "family": "dipole layers between amorphous silica and largely crystalline hafnia", "design": {"dopant": "Pr", "codopant": "Dy", "share": 50}, "added_cations_1e14_per_cm2": {"Dy": 3.63, "Pr": 3.63}, "method": "Learned potentials made this structure. NEP89 quenched the two films, and PET-MAD relaxed them, and then, with every mass set to 25 u, melted the middle of the stack at 5000 K, held it at 3200 K for 4.5 ps, cooled it to 1400 K in 9 ps and then to 100 K, and relaxed it. r²SCAN in our DFT code at 500 eV (PAW, Γ point, dipole correction) then relaxed it for up to 12 steps, towards 0.12 eV/Å. Atoms tagged 0 stayed where the potentials put them, and those tagged 2 moved as one body. The undoped stacks' and crystalline oxides' values were calculated beforehand in our DFT code, with the same PAW files. A threshold shift is the vacuum step of a blank, which is the same stack with a layer of HfO₂, less this stack's. The learned potential is poor for open 4f shells, so it melted Y in place of Dy, and only the DFT relaxation tells the two apart. There Dy is trivalent, with its 4f electrons held in the core, so their levels are left out of the gap. The learned potential is poor for open 4f shells, so it melted La in place of Pr, and only the DFT relaxation tells the two apart. There Pr is trivalent, with its 4f electrons held in the core, so their levels are left out of the gap.", "check_against_measurements": "This method missed its check: for six elements, differences between mean shifts were 0.32 V off, where 0.25 was allowed and predicting no change gives 0.44. That supports a large change's direction, and not its size. The other quantities are unchecked. Measured with Dy alone, in other stacks: about −0.25 V from a 1 nm cap, of which an unknown share reached the interface (Van Elshocht et al., Journal of Vacuum Science and Technology B 27, 209, 2009). No measured shift was compared for Pr.", "limits": "There is no silicon channel, gate metal or fixed charge, and the layer was put at the interface by hand. The potentials have no explicit long-range electrostatics. PET-MAD's energies favour large dipoles more than r²SCAN's do, so it probably exaggerates differences between layers. The slab's free faces can set its gap. The melt's height is fixed by an assumed volume for each oxide, which the added thickness mostly repeats.", "note": "This is one small glass. Its step scatters from glass to glass by 0.6 to 1.2 V, depending on the layer, so only the mean of many is a prediction. A state's shares are as our DFT code divides it among the atoms, and another division would give other shares.", "caution": "Some of these results are doubtful; see the notes after them.", "zero_of_the_shifts": "The blank only adds HfO₂ to HfO₂, which should shift nothing, yet its vacuum step lies 0.26 ± 0.05 V from that of the stack with no layer, for an unknown cause. So the zero of these shifts is unsure by about that much, and those from the blank were mostly more negative than the measured ones.", "threshold_shift_of_all_cells_V": {"mean": -0.549, "standard_error": 0.068, "cells": 128, "mean_from_the_stack_with_no_layer": -0.284}, "r2SCAN": {"vacuum_step_hafnia_less_silica_eV": -1.248, "slab_gap_eV": 4.166, "highest_filled_state_shares": {"O": 0.95, "Si": 0.0, "Hf": 0.01, "Pr": 0.02, "Dy": 0.02}, "lowest_empty_state_shares": {"O": 0.39, "Si": 0.0, "Hf": 0.61, "Pr": 0.0, "Dy": 0.0}, "threshold_shift_V": -0.675, "largest_force_left_eV_per_angstrom": 0.092, "dopants": {"Dy": {"effective_coordination_number": 5.12, "oxygen_bond_angstrom": 2.25, "share_of_its_oxygens_on_Si": 0.35, "share_of_its_oxygens_on_Hf": 0.55}, "Pr": {"effective_coordination_number": 5.37, "oxygen_bond_angstrom": 2.406, "share_of_its_oxygens_on_Si": 0.29, "share_of_its_oxygens_on_Hf": 0.65}}, "Si_O_Si_bridges": 44, "oxygens_on_one_Si": 8, "O_O_bonds": 0}, "structure_from_the_learned_potentials": {"cell_angstrom": [10.5, 10.5, 29.0], "elements": "O O O O O Si O Si O O O O Si O Si O Si O Si O O O O Si O Si Si Si O Si O O O Si O Si Si O Si Si O O Si O O Si O Si O O O O O O O Si Si O O O O Si O O O O O O Si O O Si O O O O Hf O Hf Hf Hf Hf O O O O O O O Hf O O O O O O Hf O Hf Hf O O O O O O Hf O O O O Hf O Hf O O O Hf O Hf O O O O Hf O O O O O Hf Hf Hf O O Hf Hf O O Hf O Hf Hf Hf Pr O Dy Pr O O Dy Pr O O Dy O O O O O O Dy Pr O", "tags": "11101000101010011001111111101001000111111101001000110011101000000100001011211122222121222121112122121111212211212121222222112212221211111211211211111111111111111111", "positions_angstrom": [[5.5, 0.538, 10.46], [2.135, 7.793, 9.818], [4.832, 4.996, 12.131], [7.817, 4.798, 7.959], [4.778, 2.105, 12.569], [1.522, 1.25, 6.209], [5.402, 3.393, 7.702], [4.64, 0.647, 6.34], [5.021, 10.117, 12.893], [2.52, 8.545, 5.389], [4.238, 4.513, 9.738], [1.077, 5.396, 6.689], [4.342, 0.666, 9.373], [9.558, 6.74, 7.921], [8.636, 4.002, 6.803], [9.669, 1.107, 9.601], [2.211, 7.389, 11.382], [3.071, 0.876, 6.095], [10.462, 2.067, 8.562], [3.394, 8.223, 12.052], [0.866, 7.106, 12.209], [7.62, 6.724, 9.919], [7.23, 1.051, 12.374], [7.41, 7.161, 11.503], [1.288, 1.081, 11.256], [9.184, 9.151, 13.065], [4.868, 8.489, 12.733], [1.106, 8.886, 6.106], [7.211, 5.966, 12.604], [4.436, 5.568, 5.707], [0.708, 10.421, 5.646], [0.898, 2.993, 9.639], [4.964, 9.688, 5.706], [10.241, 6.297, 6.501], [1.336, 2.779, 5.603], [8.06, 2.394, 12.76], [3.638, 4.612, 11.201], [9.677, 10.217, 11.938], [5.643, 0.872, 12.05], [10.14, 1.019, 11.191], [2.557, 5.784, 11.194], [9.578, 5.097, 9.954], [2.011, 4.146, 6.235], [10.475, 8.968, 14.114], [1.316, 8.785, 7.733], [4.153, 4.334, 8.187], [3.42, 1.962, 9.687], [5.995, 3.208, 6.178], [0.04, 7.7, 5.723], [4.352, 5.691, 7.328], [2.341, 10.321, 15.837], [6.029, 8.027, 11.663], [7.597, 3.036, 6.072], [9.241, 5.176, 5.834], [3.203, 10.038, 9.446], [2.09, 2.269, 10.508], [6.267, 4.658, 12.793], [9.753, 3.099, 7.544], [7.206, 3.566, 12.042], [5.626, 4.54, 5.313], [3.855, 8.33, 7.628], [4.02, 8.399, 5.998], [4.667, 7.1, 5.262], [5.421, 1.825, 5.574], [1.115, 1.322, 7.754], [9.544, 2.332, 11.976], [2.792, 3.655, 7.589], [5.012, 0.698, 7.924], [2.661, 8.774, 8.65], [3.067, 4.83, 5.193], [5.853, 4.23, 14.271], [8.626, 5.834, 8.889], [2.253, 2.576, 15.748], [5.675, 2.931, 19.387], [2.313, 1.879, 23.805], [5.289, 2.688, 16.641], [4.031, 9.485, 19.677], [5.699, 8.221, 19.916], [7.563, 8.276, 23.378], [2.311, 5.69, 22.283], [0.562, 8.278, 23.381], [0.563, 3.026, 23.38], [7.563, 6.803, 21.99], [7.758, 2.544, 17.863], [0.562, 9.528, 21.796], [9.319, 10.407, 20.044], [0.563, 1.555, 21.991], [5.813, 7.132, 23.804], [0.563, 4.278, 21.798], [5.811, 6.827, 18.447], [9.31, 9.57, 23.752], [9.508, 8.032, 16.489], [2.259, 5.443, 20.153], [0.338, 4.612, 13.67], [9.311, 1.879, 23.804], [9.301, 2.746, 19.873], [4.063, 8.276, 23.382], [7.561, 1.554, 21.99], [5.883, 1.311, 17.935], [5.812, 5.69, 22.282], [9.675, 0.628, 16.223], [2.475, 3.031, 19.296], [5.868, 5.404, 20.184], [6.144, 7.63, 16.661], [2.312, 7.13, 23.807], [0.256, 7.65, 18.863], [5.811, 0.441, 22.28], [9.312, 7.13, 23.806], [5.863, 0.235, 20.093], [4.072, 5.564, 18.204], [4.06, 4.276, 21.799], [0.748, 9.336, 19.787], [7.562, 9.527, 21.794], [2.231, 6.803, 18.423], [4.06, 9.526, 21.797], [2.536, 3.43, 11.574], [2.31, 9.571, 23.755], [2.311, 0.441, 22.281], [0.562, 6.804, 21.991], [9.312, 0.442, 22.279], [5.812, 1.88, 23.805], [5.811, 4.322, 23.757], [2.42, 8.174, 19.946], [9.309, 5.324, 19.912], [7.562, 3.026, 23.381], [4.062, 1.554, 21.992], [0.744, 5.33, 18.013], [4.062, 6.803, 21.994], [7.56, 4.277, 21.797], [2.309, 4.321, 23.757], [7.568, 3.951, 19.623], [9.312, 5.691, 22.282], [7.418, 9.352, 19.756], [7.37, 5.298, 18.076], [9.353, 5.262, 16.153], [0.484, 9.557, 16.091], [4.079, 4.202, 19.686], [9.312, 4.32, 23.754], [2.297, 0.192, 20.181], [9.33, 1.272, 18.318], [5.813, 9.572, 23.754], [0.57, 4.002, 19.53], [9.34, 6.439, 17.94], [4.062, 3.026, 23.382], [0.052, 3.042, 15.383], [3.982, 8.086, 18.091], [4.069, 8.805, 16.027], [7.181, 4.1, 16.025], [1.81, 7.652, 16.447], [4.078, 0.402, 18.211], [2.237, 1.492, 17.704], [4.226, 1.855, 14.793], [7.909, 7.707, 18.784], [7.951, 9.46, 14.012], [7.488, 9.256, 16.048], [7.568, 10.478, 18.042], [0.638, 10.389, 18.079], [0.272, 2.639, 17.853], [5.614, 0.05, 16.108], [8.359, 2.675, 14.312], [4.796, 7.908, 14.204], [0.411, 4.871, 11.53], [0.288, 6.621, 14.714], [8.743, 7.888, 12.099]]}, "structure_after_r2SCAN": {"cell_angstrom": [10.5, 10.5, 29.0], "elements": "O O O O O Si O Si O O O O Si O Si O Si O Si O O O O Si O Si Si Si O Si O O O Si O Si Si O Si Si O O Si O O Si O Si O O O O O O O Si Si O O O O Si O O O O O O Si O O Si O O O O Hf O Hf Hf Hf Hf O O O O O O O Hf O O O O O O Hf O Hf Hf O O O O O O Hf O O O O Hf O Hf O O O Hf O Hf O O O O Hf O O O O O Hf Hf Hf O O Hf Hf O O Hf O Hf Hf Hf Pr O Dy Pr O O Dy Pr O O Dy O O O O O O Dy Pr O", "tags": "11101000101010011001111111101001000111111101001000110011101000000100001011211122222121222121112122121111212211212121222222112212221211111211211211111111111111111111", "positions_angstrom": [[5.529, 0.51, 10.434], [2.095, 7.806, 9.804], [4.804, 5.007, 12.136], [7.817, 4.798, 7.959], [4.739, 2.079, 12.486], [1.522, 1.25, 6.209], [5.402, 3.393, 7.702], [4.64, 0.647, 6.34], [5.015, 10.092, 12.871], [2.52, 8.545, 5.389], [4.317, 4.425, 9.74], [1.077, 5.396, 6.689], [4.35, 0.654, 9.371], [9.558, 6.74, 7.921], [8.636, 4.002, 6.803], [9.659, 1.085, 9.56], [2.279, 7.335, 11.331], [3.071, 0.876, 6.095], [10.462, 2.067, 8.562], [3.499, 8.148, 11.949], [0.98, 7.024, 12.218], [7.607, 6.711, 9.887], [7.206, 1.033, 12.413], [7.45, 7.118, 11.473], [1.268, 1.052, 11.241], [9.256, 9.046, 12.967], [4.939, 8.457, 12.672], [1.106, 8.886, 6.106], [7.185, 5.939, 12.574], [4.436, 5.568, 5.707], [0.708, 10.421, 5.646], [0.896, 2.982, 9.641], [4.964, 9.688, 5.706], [10.241, 6.297, 6.501], [1.336, 2.779, 5.603], [8.055, 2.383, 12.723], [3.658, 4.559, 11.176], [9.66, 10.129, 11.822], [5.635, 0.85, 12.019], [10.119, 0.969, 11.144], [2.593, 5.742, 11.025], [9.569, 5.083, 9.945], [2.011, 4.146, 6.235], [10.572, 8.905, 13.978], [1.316, 8.785, 7.733], [4.153, 4.334, 8.187], [3.411, 1.937, 9.682], [5.995, 3.208, 6.178], [0.04, 7.7, 5.723], [4.352, 5.691, 7.328], [2.504, 10.25, 15.693], [6.133, 8.069, 11.622], [7.597, 3.036, 6.072], [9.241, 5.176, 5.834], [3.215, 10.022, 9.456], [2.083, 2.238, 10.504], [6.248, 4.627, 12.762], [9.753, 3.099, 7.544], [7.188, 3.54, 11.991], [5.626, 4.54, 5.313], [3.855, 8.33, 7.628], [4.02, 8.399, 5.998], [4.667, 7.1, 5.262], [5.421, 1.825, 5.574], [1.115, 1.322, 7.754], [9.517, 2.268, 11.932], [2.792, 3.655, 7.589], [5.012, 0.698, 7.924], [2.661, 8.774, 8.65], [3.067, 4.83, 5.193], [5.849, 4.153, 14.223], [8.626, 5.834, 8.889], [2.357, 2.484, 15.647], [5.838, 2.816, 19.26], [2.47, 1.75, 23.643], [5.385, 2.588, 16.567], [4.176, 9.363, 19.522], [5.861, 8.119, 19.767], [7.719, 8.148, 23.216], [2.468, 5.561, 22.121], [0.719, 8.149, 23.219], [0.719, 2.897, 23.218], [7.719, 6.675, 21.828], [7.905, 2.453, 17.706], [0.718, 9.399, 21.634], [9.474, 10.302, 19.898], [0.72, 1.426, 21.828], [5.97, 7.003, 23.642], [0.72, 4.149, 21.636], [5.95, 6.717, 18.317], [9.467, 9.442, 23.589], [9.675, 7.951, 16.342], [2.414, 5.33, 19.991], [0.436, 4.538, 13.592], [9.468, 1.75, 23.642], [9.439, 2.627, 19.738], [4.22, 8.148, 23.219], [7.718, 1.425, 21.828], [6.026, 1.187, 17.793], [5.968, 5.561, 22.12], [9.873, 0.608, 16.044], [2.633, 2.921, 19.152], [6.016, 5.296, 20.03], [6.28, 7.51, 16.525], [2.468, 7.001, 23.644], [0.41, 7.535, 18.713], [5.968, 0.312, 22.118], [9.469, 7.001, 23.644], [6.021, 0.123, 19.925], [4.229, 5.44, 18.05], [4.217, 4.147, 21.637], [0.894, 9.225, 19.628], [7.718, 9.398, 21.632], [2.385, 6.688, 18.272], [4.217, 9.398, 21.635], [2.526, 3.41, 11.558], [2.466, 9.443, 23.592], [2.468, 0.312, 22.119], [0.719, 6.676, 21.829], [9.469, 0.313, 22.117], [5.969, 1.752, 23.643], [5.968, 4.193, 23.594], [2.564, 8.063, 19.791], [9.467, 5.212, 19.746], [7.719, 2.897, 23.219], [4.219, 1.425, 21.829], [0.91, 5.218, 17.844], [4.218, 6.674, 21.832], [7.716, 4.148, 21.635], [2.466, 4.192, 23.595], [7.715, 3.836, 19.474], [9.469, 5.562, 22.119], [7.576, 9.252, 19.597], [7.504, 5.205, 17.947], [9.471, 5.164, 16.038], [0.625, 9.522, 15.926], [4.238, 4.078, 19.528], [9.468, 4.191, 23.592], [2.442, 0.074, 20.012], [9.477, 1.185, 18.189], [5.969, 9.443, 23.592], [0.737, 3.903, 19.376], [9.484, 6.336, 17.802], [4.219, 2.897, 23.22], [0.14, 3.012, 15.325], [4.136, 7.956, 17.962], [4.202, 8.728, 15.924], [7.25, 4.014, 15.932], [1.978, 7.559, 16.291], [4.221, 0.262, 18.05], [2.371, 1.387, 17.57], [4.3, 1.702, 14.736], [8.064, 7.618, 18.617], [8.015, 9.344, 13.9], [7.619, 9.114, 15.947], [7.747, 10.38, 17.885], [0.767, 10.286, 17.921], [0.424, 2.55, 17.743], [5.766, -0.045, 15.984], [8.41, 2.692, 14.261], [4.876, 7.81, 14.111], [0.471, 4.855, 11.479], [0.457, 6.572, 14.652], [8.849, 7.747, 12.04]]}, "notes_on_the_results": {"known_limit": "Where our DFT code holds a lanthanide's 4f shell in the core, it uses pslibrary's PAW files with an added f projector. That projector was set by agreement with VASP, so a repeat in VASP isn't wholly independent. "}, "run_times": ["melt and quench of 2 cells with the learned potential PET-MAD, 64 runs (164 atoms): 3,172 to 6,674 s each on 4 vCPUs (AMD EPYC, Intel Xeon).", "r²SCAN relaxation in our DFT code, 128 runs (164 atoms): 151 to 1,107 s each on 16 vCPUs (AMD EPYC, Intel Xeon).", "HSE06 single point in our DFT code, 4 runs (164 atoms): 592 to 872 s each on 16 vCPUs (AMD EPYC, Intel Xeon)."]}